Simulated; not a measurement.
{"formula": "PrVGe3", "space_group": "P6_3/mmc", "property": "Bader charges", "method": {"name": "r²SCAN, with Bader's analysis of the density", "program": "our DFT code", "known_error": "In our tests on ten compounds of lanthanides with 4f in the core, our DFT code's charge on the lanthanide was 0.03 to 0.08 e higher than VASP's, and no other element's differed by more."}, "notes": ["A Bader charge is not an oxidation state: in a salt it's usually smaller, and in an alloy it also counts how the atoms share the space.", "Our own script averages the atoms' charges, and gives any maximum of the density on a bond between two like atoms of a non-metal or metalloid to those atoms.", "Electrons between the atoms, as in an electride, count as an atom's unless the density has a maximum there.", "The remaining notes are on the crystal's structure and ground state.", "Pr is calculated as trivalent, with its 4f electrons held in the core, so their moment and levels are left out. Its PAW file is pslibrary's, regenerated with an added f projector that was set by agreement with VASP.", "r²SCAN can give a metal moments that are too large, or that the real one lacks, and can choose the wrong order."], "structure": {"cell": {"a": 6.236, "c": 5.776}, "sites": [["Pr", "2c", "1/3", "2/3", 0.25], ["V", "2a", 0, 0, 0], ["Ge", "6h", 0.803, 0.606, 0.25]], "relaxed_in": "r²SCAN", "starting_structure": "a calculated one from the Materials Project"}, "values": {"mean_charges_e": {"Pr": 1.57, "V": 0.87, "Ge": -0.81}, "mean_basin_volumes_Å3": {"Pr": 20.0, "V": 11.8, "Ge": 21.8}}, "ground_state": {"method": "r²SCAN", "program": "our DFT code", "energy_above_hull_meV_per_atom": 0, "magnetic_order_without_4f_moments": "antiferromagnetic"}, "run_times": {"this_property": ["Our DFT code, r²SCAN single point with Bader charges (10 atoms, 576 k-points, spin-polarised): 32 s on 16 vCPUs (AMD EPYC)."]}}